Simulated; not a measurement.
{"property": "binding of a point defect to a dislocation", "host": "GaP", "host_structure": "zinc-blende", "dislocation": "90° Shockley partial", "burgers_vector": "1/6⟨112⟩, 2.23 Å long", "line": "⟨110⟩", "glide_plane": "{111}", "core": "P core", "form": "glide set, with the double-period reconstruction", "defect": "Ge in place of P", "series": ["Substitutes for P, and its vacancy, at the 90° Shockley partial (P core; double period) in GaP, by defect", "Ge in place of P at the dislocations of GaP, by dislocation"], "definition": "The defect's energy in the perfect crystal less that at its best place found at the core, each over the same cell without it, so that a positive value means attraction. The defect is defined by the atoms added and removed, and may take any shape. The main value has the Fermi level at the middle of each method's own gap, and on each side the charge that HSE06 makes stable there, among those found. The cores' own bands keep their filling.", "cell": "A periodic cell of 576 atoms, 15.4 Å long along the line, has two straight dislocations of opposite sign, joined by a ribbon of intrinsic stacking fault. Each lies 19 Å from the nearest other, and the cell was strained to cancel its mean stress, except along the line. The two cores are chemically unlike, and can carry opposite charges, which shifts each one's electrostatic potential. One dislocation takes the defect.", "method": "Plane-wave PAW DFT in our DFT code, at 0 K, with no vibrations or spin–orbit coupling. Every run has a cutoff of 330 eV (the middle of its fade, and below the program's default for many elements) and Gaussian smearing of 0.01 eV. r²SCAN relaxed the structures, at its own lattice. The values in HSE06 and a dielectric-dependent r²SCAN hybrid (10.7% exact exchange, which is 1/ε∞ in r²SCAN) are single points on those. Each supercell's energy follows our DFT code's search for lower electronic states, magnetic ones included. The reference is a perfect supercell of 576 atoms with the same length along the line. Forces are under 0.02 eV/Å, at the k-point (¼, ¼, ¼). Charged cells have Kumagai and Oba's correction, with r²SCAN's static permittivity (a mean of 11.4), and the two cells are aligned by the potential at the atoms farthest from the cores. A charge counts only where our own test finds its carriers bound to the defect, and not spread through the cell or along a core. A carrier that only a hybrid's own relaxation would trap is missed.", "search": "At the core the learned potential PET-MAD made 64 relaxations, from unlike sites and from random leaps. At each charge of the main search another learned potential relaxed 44 starts. DFT relaxed 21 structures: the lowest of those and some sites picked for their strain or bonding, and at other charges its own lowest and some with a bond opened. The perfect crystal was searched likewise, with 5 in DFT.", "known_errors": "This kind of calculation missed its small check against measurements. In Si, r²SCAN binds neutral O 44% and neutral B 90% more strongly than measured, and neutral Au 53% more weakly, though measurements average over sites. A weaker check of sites, mostly against images of nitride alloys, passed with 9 of 10: in eight cases in GaN, AlN and diamond (four from one experiment) r²SCAN puts the solute on the observed side of the core, as its size alone would, and in GaN it picks the dislocation that gathers more Al, but not the one that gathers more Mg. Binding energies in other hosts, and the charge levels, are unchecked. In 15 repeats, a cell with 1.8 times the atoms changed r²SCAN's binding by 0.025 eV (3%) on average, and by up to 0.08 eV (20%) for a charged dopant in GaAs. In 5, a longer line changed it by 0.016 eV (1%) on average. In 29 random cases, two searches from different seeds, one twice as wide and neither with exchanges of atoms, gave main values within 0.05 eV in 25. For a vacancy and an interstitial in SiC they differed by 0.6 and 0.7 eV (19 and 66%). In 6 cases the energy at some charge differed by over 0.1 eV, so the other charges and the levels are less sure. On 67 bindings in 14 semiconductors, r²SCAN in VASP differed by 0.024 eV (2%) on average, and at most by 0.18 eV (43%), for Cu in InP. That leaves out five in which VASP ended in another spin state, and those in which it gave no value. In 58 tests of r²SCAN, PBEsol and RPBE on small cells, these settings gave forces within 0.5% of those at 600 eV with the default cores.", "doubts": ["A charged defect's binding here includes the electrostatic potential of a charged line, which depends on the distance to the other core, and in a real crystal on its screening.", "Some of these results are doubtful; see the notes after them."], "charge": {"at_the_core": -1, "in_the_perfect_crystal": -1}, "binding_energy_eV": {"r²SCAN": 1.18, "HSE06": 1.23, "dielectric-dependent r²SCAN hybrid": 1.22}, "agreement": "All find attraction. They span 0.05 eV, or 4% of their mean size.", "by_charge": {"+3": {"r²SCAN at the core": "not calculated", "r²SCAN in the perfect crystal": "leaves holes in a band"}, "+1": {"r²SCAN at the core": "leaves holes in a band", "r²SCAN in the perfect crystal": "4 Ga at 2.38–2.45 Å, 0.0 μB"}, "0": {"r²SCAN at the core": "leaves holes in a band", "r²SCAN in the perfect crystal": "4 Ga at 2.38–2.43 Å, 1.0 μB"}, "−1": {"r²SCAN at the core": "3 Ga + 1 P at 2.37–2.46 Å, 0.0 μB", "r²SCAN in the perfect crystal": "4 Ga at 2.37 Å, 0.0 μB", "binding_eV": {"r²SCAN": 1.18, "HSE06": 1.23}}, "−2": {"r²SCAN at the core": "3 Ga + 1 P at 2.37–2.46 Å, 1.0 μB, but not stable while the clean core is neutral, so the core itself may hold these carriers", "r²SCAN in the perfect crystal": "not calculated"}, "−3": {"r²SCAN at the core": "3 Ga + 1 P at 2.37–2.47 Å, 0.0 μB, but not stable while the clean core is neutral, so the core itself may hold these carriers", "r²SCAN in the perfect crystal": "not calculated"}}, "charge_levels": {"about": "Transitions between the charges that count, in eV above the perfect crystal's valence edge, so with no shallow, hydrogen-like ones. HSE06 has only the charges that r²SCAN makes stable, or nearly so, in or near its gap, at the core or in the crystal. The core's are given only within the window in which the clean core stays neutral, as judged by the clean array's bands and by opening a bond to trap two carriers. Here it's narrowed by a deeper trap, which separate runs found by relaxing a guest's charged form without the guest.", "r²SCAN": {"crystal's_gap": 1.85, "in_the_perfect_crystal": {"0/−1": 0.12}, "window": [0.45, 0.92], "at_the_core": "none found", "binding_eV_with_the_Fermi_level_at_the_window's_ends": [1.18, 1.18]}, "HSE06": {"crystal's_gap": 2.23, "in_the_perfect_crystal": {"0/−1": 0.22}, "window": [0.52, 1.25], "at_the_core": "none found", "binding_eV_with_the_Fermi_level_at_the_window's_ends": [1.23, 1.23]}}, "by_place": {"about": "r²SCAN's binding at each unlike place that it relaxed, with the charge −1 there and in the perfect crystal.", "columns": ["x from the core's middle (Å)", "y", "the clean site's volume (% over the crystal's)", "nearest atoms", "binding (eV)"], "rows": [[-0.5, -0.3, -0.3, "3 Ga + 1 P at 2.37–2.46 Å", 1.18], [0.8, -0.3, -1.4, "3 Ga + 1 P at 2.37–2.44 Å", 1.16], [-2.6, -0.3, 2.4, "3 Ga + 1 P at 2.37–2.44 Å", 0.95], [0.2, 3.0, 6.7, "4 Ga at 2.40–2.44 Å", 0.66], [-8.8, 9.4, 0.2, "4 Ga at 2.37–2.38 Å", 0.03, "between the dislocations"], [-2.1, -3.5, -6.4, "4 Ga at 2.32–2.35 Å", -0.11]]}, "structures_in_r²SCAN": {"about": "Of the main states. Atoms are given in Å from the guest, with z along the line, and at the core y normal to {111}. The crystal's nearest neighbours are 2.36 Å apart. A Löwdin charge depends on its basis, and suits only a comparison of the two places.", "clean_core": {"period_ang": 7.71, "in_7.71_ang_of_line": {"rings_of_3_4_5_or_7_atoms": {"5": 4, "7": 8}, "atoms_without_their_four_usual_neighbours": {"P bonded to 3 Ga and 1 P": 4}}, "shortest_and_longest_bonds_ang": {"Ga–P": [2.29, 2.49], "P–P": [2.25, 2.25]}, "least_and_greatest_bond_angle_deg": [93, 133]}, "at_the_core": {"ang_from_the_core's_middle": 0.6, "side": "level with its middle", "clean_site's_Voronoi_volume_percent_over_the_crystal's": -0.3, "clean_site's_neighbours": {"Ga": 3, "P": 1}, "electron's_potential_energy_at_the_clean_site_over_the_far_atoms'_eV": -1.02, "nearest_atoms": "3 Ga + 1 P at 2.37–2.46 Å", "ang_off_its_site": 0.07, "host_atoms_that_moved_over_0.3_bonds": 0, "Lowdin_charge_e": -0.03, "moment_added_to_the_cell_muB": 0.0, "charge_correction_eV": 0.06, "atoms": ["Ge 0.00 0.00 0.00", "Ga 1.36 1.03 1.65", "P -2.21 0.00 0.92", "Ga 0.52 -2.32 -0.56", "Ga -0.06 1.00 -2.24", "P -2.22 0.15 -2.78", "Ga -3.34 0.97 -0.88", "P -1.61 -3.18 -0.78", "Ga -2.61 -2.29 1.12", "P 0.76 3.33 1.30", "P 3.50 0.15 1.09", "P 1.67 -3.12 1.30", "Ga 0.73 -2.28 3.28", "P 1.35 0.01 3.84", "P 1.30 0.01 -3.90", "Ga -0.52 4.06 -0.65", "P 0.55 3.30 -2.61"]}, "in_the_perfect_crystal": {"nearest_atoms": "4 Ga at 2.37 Å", "ang_off_its_site": 0.0, "host_atoms_that_moved_over_0.3_bonds": 0, "Lowdin_charge_e": -0.18, "moment_added_to_the_cell_muB": 0.0, "charge_correction_eV": 0.07, "atoms": ["Ge 0.00 0.00 0.00", "Ga -1.12 0.79 -1.94", "Ga -1.12 0.79 1.94", "Ga 2.24 0.79 0.00", "Ga 0.00 -2.37 0.00", "P -0.01 0.01 -3.87", "P -0.01 0.01 3.87", "P 2.25 3.16 0.00", "P -2.23 -3.17 0.00", "P 3.37 0.01 1.93", "P 3.37 0.01 -1.93", "P -1.13 3.16 1.95", "P -3.36 0.01 -1.95", "P -1.13 3.16 -1.95", "P -3.36 0.01 1.95", "P 1.12 -3.18 -1.93", "P 1.12 -3.18 1.93"]}}, "notes_on_the_results": {"doubts": ["In r²SCAN the clean cell would itself take up charge at that Fermi level, so the neutral line isn't the true reference there."]}, "run_times": ["r²SCAN relaxation of the host alone in the dipole's cell, with a search for lower electronic states, in our DFT code (576 atoms): 44 s on one H200.", "a search of a defect's sites and shapes, with the learned potential PET-MAD, 2 runs (576 atoms): 170 to 284 s each on 16 vCPUs (AMD EPYC, AMD EPYC 9755).", "r²SCAN relaxation of the defect in the dipole's cell, with a search for lower electronic states, in our DFT code, 21 runs (576 atoms): 42 to 262 s each on one H100.", "relaxations with a learned potential, and not DFT, 9 runs (576 atoms): 4 to 12 s each on one shared H100.", "r²SCAN relaxation of the host after the guest has left, in the dipole's cell, with a search for lower electronic states, in our DFT code, 2 runs (576 atoms): 43 to 61 s each on one H100.", "HSE06 single point of the defect in the dipole's cell, with a search for lower electronic states, in our DFT code, 3 runs (576 atoms): 89 to 104 s each on one H100.", "HSE06 single point of the host alone in the dipole's cell, with a search for lower electronic states, in our DFT code (576 atoms): 79 s on one H200.", "r²SCAN relaxation of carriers that the clean core traps, in the dipole's cell, with a search for lower electronic states, in our DFT code, 2 runs (576 atoms): 50 to 233 s each on one H100.", "HSE06 single point of carriers that the clean core traps, in the dipole's cell, with a search for lower electronic states, in our DFT code (576 atoms): 93 s on one H100.", "dielectric-dependent r²SCAN hybrid single point of the defect in the dipole's cell, with a search for lower electronic states, in our DFT code (576 atoms): 129 s on one H100.", "dielectric-dependent r²SCAN hybrid single point of the host alone in the dipole's cell, with a search for lower electronic states, in our DFT code (576 atoms): 105 s on one H200.", "r²SCAN relaxation of the host alone in the perfect supercell, with a search for lower electronic states, in our DFT code (576 atoms): 35 s on one H200.", "r²SCAN relaxation of the defect in the perfect supercell, with a search for lower electronic states, in our DFT code, 4 runs (576 atoms): 44 to 85 s each on one H200.", "r²SCAN relaxation of the defect in the perfect supercell, with a search for lower electronic states, in our DFT code (576 atoms): 72 s on one H100.", "HSE06 single point of the defect in the perfect supercell, with a search for lower electronic states, in our DFT code, 3 runs (576 atoms): 83 to 240 s each on one H200.", "HSE06 single point of the host alone in the perfect supercell, with a search for lower electronic states, in our DFT code (576 atoms): 79 s on one H200.", "dielectric-dependent r²SCAN hybrid single point of the defect in the perfect supercell, with a search for lower electronic states, in our DFT code (576 atoms): 116 s on one H200.", "dielectric-dependent r²SCAN hybrid single point of the host alone in the perfect supercell, with a search for lower electronic states, in our DFT code (576 atoms): 112 s on one H200."]}